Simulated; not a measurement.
{"formula": "C10H15N3O4", "space_group": "Pc", "property": "electric field gradients and quadrupole couplings", "method": {"name": "r²SCAN+rVV10", "program": "dft", "known_error": "In our tests on 74 crystals, 83 quadrupole couplings of various elements lay typically 10% from the measured ones, and within 25% four times in five, though small ones can be far off."}, "notes": ["The gradients are for atoms at rest. Vzz is the tensor's principal value of largest size. A coupling is the size of eQVzz/h, for the isotope's tabulated quadrupole moment Q (Stone, IAEA, INDC(NDS)-0833, 2021). A site's number counts its element's sites in the structure's order.", "Our tests had no ²H, and no ¹⁴N in a molecule. Where water or a CH₃, NH₃ or NH₄ group turns, a measured coupling is an average, and can be far smaller."], "caution": "Some of these results are doubtful; see the notes after them.", "values": {"sites": {"C1": {"Vzz_1e21_V_per_m2": 1.87, "asymmetry": 0.5}, "C2": {"Vzz_1e21_V_per_m2": 3.19, "asymmetry": 0.27}, "C3": {"Vzz_1e21_V_per_m2": 3.16, "asymmetry": 0.87}, "C4": {"Vzz_1e21_V_per_m2": 2.64, "asymmetry": 0.54}, "C5": {"Vzz_1e21_V_per_m2": 0.72, "asymmetry": 0.36}, "C6": {"Vzz_1e21_V_per_m2": 4.13, "asymmetry": 0.34}, "C7": {"Vzz_1e21_V_per_m2": 2.68, "asymmetry": 0.71}, "C8": {"Vzz_1e21_V_per_m2": 3.58, "asymmetry": 0.25}, "C9": {"Vzz_1e21_V_per_m2": 3.31, "asymmetry": 0.28}, "C10": {"Vzz_1e21_V_per_m2": 1.63, "asymmetry": 0.48}, "H1": {"Vzz_1e21_V_per_m2": 2.7, "asymmetry": 0.06, "isotope": "2H", "quadrupole_coupling_size_MHz": 0.186, "highest_NQR_line_MHz": 0.142}, "H2": {"Vzz_1e21_V_per_m2": 2.82, "asymmetry": 0.09, "isotope": "2H", "quadrupole_coupling_size_MHz": 0.195, "highest_NQR_line_MHz": 0.15}, "H3": {"Vzz_1e21_V_per_m2": 2.11, "asymmetry": 0.03, "isotope": "2H", "quadrupole_coupling_size_MHz": 0.146, "highest_NQR_line_MHz": 0.111}, "H4": {"Vzz_1e21_V_per_m2": 2.71, "asymmetry": 0.06, "isotope": "2H", "quadrupole_coupling_size_MHz": 0.187, "highest_NQR_line_MHz": 0.143}, "H5": {"Vzz_1e21_V_per_m2": 2.79, "asymmetry": 0.04, "isotope": "2H", "quadrupole_coupling_size_MHz": 0.193, "highest_NQR_line_MHz": 0.147}, "H6": {"Vzz_1e21_V_per_m2": 3.3, "asymmetry": 0.17, "isotope": "2H", "quadrupole_coupling_size_MHz": 0.228, "highest_NQR_line_MHz": 0.181}, "H7": {"Vzz_1e21_V_per_m2": 2.7, "asymmetry": 0.05, "isotope": "2H", "quadrupole_coupling_size_MHz": 0.186, "highest_NQR_line_MHz": 0.142}, "H8": {"Vzz_1e21_V_per_m2": 2.73, "asymmetry": 0.05, "isotope": "2H", "quadrupole_coupling_size_MHz": 0.189, "highest_NQR_line_MHz": 0.144}, "H9": {"Vzz_1e21_V_per_m2": 2.77, "asymmetry": 0.03, "isotope": "2H", "quadrupole_coupling_size_MHz": 0.191, "highest_NQR_line_MHz": 0.145}, "H10": {"Vzz_1e21_V_per_m2": 2.84, "asymmetry": 0.03, "isotope": "2H", "quadrupole_coupling_size_MHz": 0.196, "highest_NQR_line_MHz": 0.148}, "H11": {"Vzz_1e21_V_per_m2": 2.94, "asymmetry": 0.03, "isotope": "2H", "quadrupole_coupling_size_MHz": 0.203, "highest_NQR_line_MHz": 0.154}, "H12": {"Vzz_1e21_V_per_m2": 2.62, "asymmetry": 0.06, "isotope": "2H", "quadrupole_coupling_size_MHz": 0.181, "highest_NQR_line_MHz": 0.139}, "H13": {"Vzz_1e21_V_per_m2": 2.96, "asymmetry": 0.09, "isotope": "2H", "quadrupole_coupling_size_MHz": 0.204, "highest_NQR_line_MHz": 0.158}, "H14": {"Vzz_1e21_V_per_m2": 2.28, "asymmetry": 0.05, "isotope": "2H", "quadrupole_coupling_size_MHz": 0.158, "highest_NQR_line_MHz": 0.12}, "H15": {"Vzz_1e21_V_per_m2": 2.16, "asymmetry": 0.05, "isotope": "2H", "quadrupole_coupling_size_MHz": 0.149, "highest_NQR_line_MHz": 0.114}, "O1": {"Vzz_1e21_V_per_m2": -20.6, "asymmetry": 0.9, "isotope": "17O", "quadrupole_coupling_size_MHz": 12.8, "highest_NQR_line_MHz": 3.43}, "O2": {"Vzz_1e21_V_per_m2": -13.3, "asymmetry": 0.42, "isotope": "17O", "quadrupole_coupling_size_MHz": 8.26, "highest_NQR_line_MHz": 2.4}, "O3": {"Vzz_1e21_V_per_m2": -20.4, "asymmetry": 0.97, "isotope": "17O", "quadrupole_coupling_size_MHz": 12.6, "highest_NQR_line_MHz": 3.35}, "O4": {"Vzz_1e21_V_per_m2": -11.5, "asymmetry": 0.73, "isotope": "17O", "quadrupole_coupling_size_MHz": 7.12, "highest_NQR_line_MHz": 1.97}, "N1": {"Vzz_1e21_V_per_m2": -8.01, "asymmetry": 0.35, "Vzz_axis": "at 84° to the line to its nearest atom, an H", "isotope": "14N", "quadrupole_coupling_size_MHz": 3.96, "highest_NQR_line_MHz": 3.31}, "N2": {"Vzz_1e21_V_per_m2": -2.24, "asymmetry": 0.73, "Vzz_axis": "at 60° to its shortest bond (to O)", "isotope": "14N", "quadrupole_coupling_size_MHz": 1.11, "highest_NQR_line_MHz": 1.03}, "N3": {"Vzz_1e21_V_per_m2": 3.11, "asymmetry": 0.11, "Vzz_axis": "towards a neighbouring C", "isotope": "14N", "quadrupole_coupling_size_MHz": 1.54, "highest_NQR_line_MHz": 1.2}}}, "structure": {"cell": {"a": 5.58, "b": 10.8, "c": 9.429, "beta": 102.55}, "sites": [["C", "2a", 0, 0.0105, 0], ["C", "2a", 0.0192, 0.3352, 0.7367], ["C", "2a", 0.0259, 0.1407, 0.991], ["C", "2a", 0.2082, 0.313, 0.8777], ["C", "2a", 0.4056, 0.351, 0.4532], ["C", "2a", 0.5479, 0.4167, 0.3563], ["C", "2a", 0.6977, 0.0391, 0.1429], ["C", "2a", 0.7164, 0.1679, 0.1331], ["C", "2a", 0.8369, 0.0391, 0.5735], ["C", "2a", 0.8758, 0.2181, 0.0566], ["H", "2a", 0.0759, 0.2864, 0.6481], ["H", "2a", 0.1101, 0.0487, 0.4463], ["H", "2a", 0.1585, 0.4892, 0.2027], ["H", "2a", 0.1806, 0.3752, 0.964], ["H", "2a", 0.208, 0.3545, 0.4094], ["H", "2a", 0.2845, 0.1242, 0.8702], ["H", "2a", 0.3937, 0.3292, 0.8617], ["H", "2a", 0.4499, 0.3899, 0.5626], ["H", "2a", 0.4602, 0.2535, 0.4599], ["H", "2a", 0.601, 0.2269, 0.1826], ["H", "2a", 0.8116, 0.1379, 0.5781], ["H", "2a", 0.8407, 0.2993, 0.7469], ["H", "2a", 0.8831, 0.3176, 0.0451], ["H", "2a", 0.8839, 0.4713, 0.5909], ["H", "2a", 0.896, 0.5109, 0.7697], ["O", "2a", 0.4178, 0.055, 0.2881], ["O", "2a", 0.4483, 0.4383, 0.2258], ["O", "2a", 0.5118, 0.1283, 0.7228], ["O", "2a", 0.7701, 0.4451, 0.4112], ["N", "2a", 0.1931, 0.1856, 0.9208], ["N", "2a", 0.5342, 0.0133, 0.7214], ["N", "2a", 0.988, 0.4676, 0.6973]], "relaxed_in": "r²SCAN+rVV10", "starting_structure": "a measured one from the Crystallography Open Database"}, "ground_state": {"method": "r²SCAN+rVV10", "program": "dft", "energy_above_hull_meV_per_atom": 239, "magnetic_order": "none"}, "notes_on_the_results": {"notes": ["By Löwdin's projections, N1's p orbital along the axis of Vzz holds 1.60 electrons, and the two across it 1.23 each on average; N2's p orbital along the axis of Vzz holds 1.13 electrons, and the two across it 1.07 each on average; N3's p orbital along the axis of Vzz holds 1.26 electrons, and the two across it 1.43 each on average. These counts move charge from anions to cations, so they compare only between sites with like neighbours, and to about 0.03 electron. In our tests such counts followed large changes of a gradient, but not always those of about 10%.", "Where the asymmetry is near 1, Vzz's sign and axis say little.", "The remaining notes are on the crystal's structure and ground state.", "Its volume ends 7% smaller than in the measured structure from which it began. The calculation leaves out thermal and zero-point expansion.", "In our tests on crystals of molecules, so narrow a gap in r²SCAN+rVV10 was typically 25 to 40% narrower than HSE06's, which may itself be too narrow."]}, "run_times": {"this_property": ["r²SCAN+rVV10 single point with electric field gradients (64 atoms, 84 k-points): 24 s on 16 vCPUs (AMD EPYC).", "r²SCAN+rVV10 single point (64 atoms, 84 k-points): 90 s on 16 vCPUs (Intel Xeon).", "Together these used 30 vCPU-minutes."]}}